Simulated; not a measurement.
{"material": "PtSTe on PbI₂", "family": "stacked monolayers of unlike semiconductors", "design": {"first": "PbI2", "second": "PtSTe"}, "what": "The band offsets of one monolayer on another. The barrier for an electron is the second sheet's conduction edge less the first's, and for a hole the first's valence edge less the second's. Where a sheet's two faces are of different elements, the one named last faces the other sheet. A polar sheet's free structure may be given either way up. No sheet's stability was tested. Structures are Cartesian, in Å.", "method": "The programs are VASP 6.6.1 (our patched build r9) and our DFT code, both without spin polarisation. Each free sheet is relaxed in r²SCAN+rVV10 in VASP, within its structure type, after a rough relaxation in PBEsol. Its band edges against the vacuum are from HSE06 in VASP, plus a shift by spin–orbit coupling. Its r²SCAN edges, which are given for comparison, are also VASP's, without the coupling. For PbI₂, the spin–orbit shift is the difference between HSE06's bands with and without the coupling, in our DFT code. That sheet's bands are then interpolated onto a finer k-mesh, with the help of r²SCAN's bands with the coupling, also from our DFT code. For PtSTe, the spin–orbit shift is from r²SCAN in VASP. The rise in the vacuum level across PtSTe is from HSE06 in VASP, without the coupling. A slightly strained common cell gives the spacing, the binding and the dipole that joining makes, which is added to the offsets. The stack is relaxed in r²SCAN+rVV10 in VASP, with no dipole correction, and then in our DFT code, with a dipole correction, to forces of 0.03 eV/Å. Its binding and dipole are from single points in r²SCAN+rVV10 in our DFT code, with a dipole correction and without spin–orbit coupling. The common cell stands for a twisted or incommensurate stack, on which the spacing and binding depend. The sheets' mixing of states and screening of each other are left out, as are excitons, and an alloy is one ordered cell. The check against measurements used only VASP, with spin–orbit shifts from r²SCAN, so the steps in our DFT code are untested against measurement.", "check_against_measurements": {"summary": "No barrier for electrons was scored against a measurement in this family. Five between dichalcogenides of Mo, W or Pt were missed by 0.07 eV on average (Baranowski 2017, Li 2021, Catanzaro 2023, Zhao 2024, Zhang 2025). The one that was found for another sheet, from MoS₂ into BN, is converted from two measurements for holes that disagree (Xing 2020, Huberich 2026), and the calculation is 1.3 eV under their mean. The barrier for holes failed its check, mostly through doubtful measurements that it missed by up to 2.8 eV, as from WSe₂ into SnS₂ (Zribi 2019). It was 0.4 to 0.5 eV too small into BN from three dichalcogenides (Ulstrup 2019, Sushko 2020, Magorrian 2022), and 0.4 too large from MoSe₂ into PbI₂ (Xiao 2020). From WS₂ into GaS it is 0.97 eV, against 0.58 for stoichiometric GaS and 0.92 for a sulphur-poor film (Lu 2021). The least change below is a guess from those misses. No binding energy was checked.", "properties": {"barrier for electrons": {"bar": "unchecked", "least_change_taken_as_resolved": "0.6 eV"}}, "failed": {"barrier for holes": "an error in a change of 1.12 eV, against a bar of 0.35 and 1.07 for predicting no change, mostly through three doubtful measurements among nine"}}, "caution": "Some of these results are doubtful; see the notes after them.", "first": {"name": "PbI2", "formula": "PbI2", "structure_type": "octahedra, like CdI₂", "edges_against_the_facing_vacuum_eV": {"r2SCAN": {"valence": -6.648, "conduction": -3.652}, "HSE06": {"valence": -6.923, "conduction": -3.611}, "HSE06_with_spin_orbit_shift": {"valence": -6.747, "conduction": -4.297}}, "edges_in_this_cell's_zone": ["0.29 Å⁻¹ from Γ", "Γ"], "gap_eV": 2.45, "least_direct_gap_eV": 2.702, "vacuum_rise_from_far_to_facing_side_eV": 0.0, "before_relaxing": {"symbols": ["I", "Pb", "I"], "cell": [[4.4902, 0.0, 0.0], [-2.2451, 3.888627, 0.0], [0.0, 0.0, 17.543427]], "positions": [[0.0, 2.592418, 7.0], [0.0, 0.0, 8.771713], [2.2451, 1.296209, 10.543427]]}, "relaxed": {"symbols": ["I", "Pb", "I"], "cell": [[4.564774, 0.0, 0.0], [-2.282387, 3.95321, 0.0], [0.0, 0.0, 17.767776]], "positions": [[-0.0, 2.635473, 7.0], [-0.0, 0.0, 8.883888], [2.282387, 1.317737, 10.767776]]}}, "second": {"name": "PtSTe", "formula": "PtTeS", "structure_type": "octahedra, like CdI₂", "edges_against_the_facing_vacuum_eV": {"r2SCAN": {"valence": -4.989, "conduction": -3.911}, "HSE06": {"valence": -5.158, "conduction": -3.717}, "HSE06_with_spin_orbit_shift": {"valence": -4.976, "conduction": -3.746}}, "edges_in_this_cell's_zone": ["Γ", "K"], "gap_eV": 1.23, "least_direct_gap_eV": 1.786, "vacuum_rise_from_far_to_facing_side_eV": -1.621, "before_relaxing": {"symbols": ["S", "Pt", "Te"], "cell": [[3.4463, 0.0, 0.0], [-1.72315, 2.984583, 0.0], [0.0, 0.0, 17.243592]], "positions": [[-0.0, 1.989722, 7.0], [0.0, 0.0, 8.359818], [1.72315, 0.994861, 10.243592]]}, "relaxed": {"symbols": ["S", "Pt", "Te"], "cell": [[3.755893, 0.0, 0.0], [-1.877947, 3.252699, 0.0], [0.0, 0.0, 16.6527]], "positions": [[-0.0, 2.168466, 7.0], [-0.0, 0.0, 8.208981], [1.877947, 1.084233, 9.6527]]}}, "alignment": "type II, with electrons in PbI₂ and holes in PtSTe, 0.64 eV apart", "barriers_from_first_into_second_eV": {"electron": 0.591, "hole": -1.811}, "stack": {"principal_strains": [[-0.0055, -0.0055], [0.0056, 0.0056]], "spacing_A": 3.785, "rigid_binding_meV_per_A2": 11.06, "rise_of_second_sheet_by_the_dipole_eV": 0.04, "before_relaxing": {"symbols": ["I", "Pb", "I", "I", "Pb", "I", "I", "Pb", "I", "I", "Pb", "I", "I", "Pb", "I", "I", "Pb", "I", "I", "Pb", "I", "I", "Pb", "I", "I", "Pb", "I", "S", "Pt", "Te", "S", "Pt", "Te", "S", "Pt", "Te", "S", "Pt", "Te", "S", "Pt", "Te", "S", "Pt", "Te", "S", "Pt", "Te", "S", "Pt", "Te", "S", "Pt", "Te", "S", "Pt", "Te", "S", "Pt", "Te", "S", "Pt", "Te", "S", "Pt", "Te"], "cell": [[13.618406, 0.0, 0.0], [-6.809202, 11.793886, 0.0], [0.0, 0.0, 24.047476]], "positions": [[0.0, 2.620863, 7.0], [0.0, 0.0, 8.883888], [2.269734, 1.310432, 10.767776], [-2.269734, 6.552159, 7.0], [-2.269734, 3.931295, 8.883888], [0.0, 5.241727, 10.767776], [-4.539468, 10.483454, 7.0], [-4.539468, 7.862591, 8.883888], [-2.269734, 9.173023, 10.767776], [4.539469, 2.620863, 7.0], [4.539469, 0.0, 8.883888], [6.809203, 1.310432, 10.767776], [2.269735, 6.552159, 7.0], [2.269734, 3.931295, 8.883888], [4.539469, 5.241727, 10.767776], [0.0, 10.483454, 7.0], [0.0, 7.862591, 8.883888], [2.269735, 9.173023, 10.767776], [9.078937, 2.620863, 7.0], [9.078937, 0.0, 8.883888], [11.348672, 1.310432, 10.767776], [6.809203, 6.552159, 7.0], [6.809203, 3.931295, 8.883888], [9.078938, 5.241727, 10.767776], [4.539469, 10.483454, 7.0], [4.539469, 7.862591, 8.883888], [6.809203, 9.173023, 10.767776], [9.738127, 1.37963, 17.047476], [11.309482, 2.891666, 15.838495], [9.214342, 3.496481, 14.394776], [7.119203, 4.101296, 17.047476], [8.690558, 5.613332, 15.838495], [6.595418, 6.218147, 14.394776], [6.071633, 0.472408, 17.047476], [7.642988, 1.984444, 15.838495], [5.547848, 2.589259, 14.394776], [4.500279, 6.822962, 17.047476], [6.071634, 8.334998, 15.838495], [3.976494, 8.939813, 14.394776], [3.452709, 3.194074, 17.047476], [5.024064, 4.70611, 15.838495], [2.928924, 5.310925, 14.394776], [-4.404063, 11.359072, 17.047476], [3.976494, 1.077222, 15.838495], [1.881354, 1.682037, 14.394776], [1.881355, 9.544628, 17.047476], [3.45271, 11.056664, 15.838495], [1.35757, 11.661479, 14.394776], [0.833785, 5.91574, 17.047476], [2.40514, 7.427776, 15.838495], [0.31, 8.032591, 14.394776], [-0.213785, 2.286852, 17.047476], [1.35757, 3.798888, 15.838495], [-0.73757, 4.403703, 14.394776], [5.547849, 10.45185, 17.047476], [0.31, 0.17, 15.838495], [11.833266, 0.774815, 14.394776], [-1.785139, 8.637406, 17.047476], [-0.213784, 10.149442, 15.838495], [-2.308924, 10.754257, 14.394776], [10.785697, 5.008518, 17.047476], [-1.261354, 6.520554, 15.838495], [-3.356494, 7.125369, 14.394776], [8.166773, 7.730184, 17.047476], [-3.880278, 9.24222, 15.838495], [7.642988, 9.847035, 14.394776]]}, "relaxed": {"symbols": ["I", "Pb", "I", "I", "Pb", "I", "I", "Pb", "I", "I", "Pb", "I", "I", "Pb", "I", "I", "Pb", "I", "I", "Pb", "I", "I", "Pb", "I", "I", "Pb", "I", "S", "Pt", "Te", "S", "Pt", "Te", "S", "Pt", "Te", "S", "Pt", "Te", "S", "Pt", "Te", "S", "Pt", "Te", "S", "Pt", "Te", "S", "Pt", "Te", "S", "Pt", "Te", "S", "Pt", "Te", "S", "Pt", "Te", "S", "Pt", "Te", "S", "Pt", "Te"], "cell": [[13.618406, 0.0, 0.0], [-6.809202, 11.793886, 0.0], [0.0, 0.0, 24.260606]], "positions": [[-0.195286, 2.785561, 7.037523], [-0.209012, 0.150634, 8.904113], [2.084962, 1.448792, 10.765238], [-2.481566, 6.727072, 7.035646], [11.160386, 4.107314, 8.935205], [-0.155769, 5.431301, 10.812471], [-4.743853, 10.625851, 7.035414], [-4.748511, 8.005498, 8.945231], [-2.469299, 9.299666, 10.822269], [4.369885, 2.768126, 7.035179], [4.358961, 0.132947, 8.905994], [6.636824, 1.422627, 10.8247], [2.068527, 6.70075, 7.005728], [2.094677, 4.096357, 8.906265], [4.379125, 5.385075, 10.824595], [-0.176796, 10.645813, 6.998972], [-0.185531, 8.028925, 8.912878], [2.077065, 9.330542, 10.835171], [8.913133, 2.783815, 7.036712], [8.894292, 0.146754, 8.913634], [11.141536, 1.496213, 10.811558], [6.613623, 6.680373, 7.044506], [6.636085, 4.068888, 8.947572], [8.88952, 5.400104, 10.859036], [4.352045, 10.616954, 7.010184], [4.338398, 8.008139, 8.919546], [6.566291, 9.324389, 10.820713], [9.854426, 1.26294, 17.223422], [11.435391, 2.779214, 16.044392], [9.355959, 3.380525, 14.576793], [7.257992, 4.001847, 17.208425], [8.821991, 5.507403, 15.996804], [6.718529, 6.113503, 14.571017], [6.228513, 0.364201, 17.231846], [7.775461, 1.87798, 16.012028], [5.65915, 2.488023, 14.610564], [4.628161, 6.729391, 17.217384], [6.202576, 8.227906, 16.016878], [4.112617, 8.830686, 14.578552], [3.598227, 3.109307, 17.268651], [5.151825, 4.608902, 16.029128], [3.036511, 5.189763, 14.618506], [-4.255638, 11.236583, 17.272916], [4.11461, 0.977091, 16.075326], [2.00777, 1.579692, 14.680328], [2.009445, 9.438765, 17.210745], [3.581773, 10.943563, 16.020863], [1.494818, 11.558982, 14.575153], [0.955333, 5.840004, 17.23952], [2.530533, 7.328064, 16.01579], [0.434116, 7.925693, 14.57636], [-0.102167, 2.183452, 17.280375], [1.482447, 3.699346, 16.08472], [-0.60153, 4.277442, 14.627319], [5.661908, 10.321889, 17.243081], [0.442912, 0.05809, 16.089479], [11.991986, 0.659835, 14.63145], [-1.64008, 8.531569, 17.218762], [-0.076753, 10.046629, 16.012597], [-2.183739, 10.67606, 14.615791], [-2.715233, 4.910233, 17.217153], [-1.13164, 6.418359, 16.018822], [-3.221243, 7.029174, 14.575701], [8.300467, 7.611081, 17.21312], [-3.739442, 9.136867, 16.035523], [7.787608, 9.761946, 14.62399]]}}, "notes_on_the_results": {"warnings": ["One barrier is too near zero for this method to settle the type of alignment."]}, "run_times": ["HSE06 bands of a free sheet in our DFT code, on 12×12 k-points (3 atoms): 80 s on 16 vCPUs (Intel Xeon).", "HSE06 bands of a free sheet with spin–orbit coupling in our DFT code, on 12×12 k-points (3 atoms): 552 s on 16 vCPUs (Intel Xeon).", "r²SCAN bands of a free sheet with spin–orbit coupling in our DFT code, on 24×24 k-points (3 atoms): 36 s on 16 vCPUs (Intel Xeon).", "relaxation in r²SCAN+rVV10, in our DFT code (66 atoms): 159 s on 16 vCPUs (Intel Xeon).", "single point in r²SCAN+rVV10, in our DFT code, 2 runs (39 to 66 atoms): 29 to 49 s each on 16 vCPUs (AMD EPYC).", "single point in r²SCAN+rVV10, in our DFT code (27 atoms): 46 s on 8 vCPUs (Intel Xeon)."]}